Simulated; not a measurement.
{"formula": "CsTi3Bi5", "space_group": "P6/mmm", "property": "plasma frequency and Fermi velocity", "method": {"name": "r²SCAN+rVV10", "program": "The DFT code and BoltzTraP2 26.3.1", "known_error": "In our tests on 28 metals, its plasma frequencies missed the measured ones by 13% in the median and were mostly too high, most of all in the magnets Fe and FeSn, at 1.7 and 2.6 times the measured."}, "notes": ["BoltzTraP2 interpolated the bands from 1100 irreducible k-points. The sums over the Fermi surface are at 300 K, without spin–orbit coupling. The plasma frequency is Drude's, unscreened. All electrons are taken to have one mean free path λ, which isn't calculated. Correlations that make electrons heavier are left out."], "values": {"plasma_frequency_eV": 3.97, "rms_fermi_velocity_1e5_m_per_s": 6.22, "resistivity_times_mean_free_path_1e-16_ohm_m2": 21.5, "lowest_plasma_frequency_eV": 0.82, "highest_plasma_frequency_eV": 4.83, "resistivity_times_mean_free_path_along_best_axis_1e-16_ohm_m2": 14.6, "resistivity_times_mean_free_path_along_worst_axis_1e-16_ohm_m2": 463}, "structure": {"cell": {"a": 5.782, "c": 9.396}, "sites": [["Cs", "1a", 0, 0, 0], ["Ti", "3g", 0.5, 0, 0.5], ["Bi", "1b", 0, 0, 0.5], ["Bi", "4h", "1/3", "2/3", 0.2419]], "relaxed_in": "r²SCAN+rVV10", "starting_structure": "a calculated one from the Open Quantum Materials Database"}, "ground_state": {"method": "r²SCAN+rVV10", "program": "dft", "energy_above_hull_meV_per_atom": 0, "magnetic_order": "none"}, "notes_on_the_results": {"notes": ["The plasma frequency is 4.83 eV in the ab plane and 0.82 along c, with a root mean square of 3.97. On their own k-mesh, these sums have 0.47 states per eV and atom at the Fermi level.", "The resistivity times λ is 14.6 × 10⁻¹⁶ Ω m² in the ab plane and 463 along c, with a harmonic mean of 21.5."]}, "run_times": {"this_property": ["r²SCAN+rVV10 single point with band energies (9 atoms, 245 k-points, bands at 30 k-points): 8 s on 4 vCPUs (AMD EPYC).", "r²SCAN+rVV10 single point with band energies, 8 runs (9 atoms, 245 k-points): from 5 s (bands at 76 k-points) to 29 s (bands at 1,100 k-points) on 16 vCPUs (AMD EPYC), summing to 93 s.", "BoltzTraP2, band interpolation and Boltzmann transport, 5 runs (9 atoms, 6 bands): from 4 s (30 irreducible k-points) to 16 s (1,100 irreducible k-points) on 4 vCPUs, summing to 35 s.", "Together these used 28 vCPU-minutes."]}}